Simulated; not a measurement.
{"material": "amorphous La₀.₇B₀.₃O₁.₀₉N₀.₂₇ on 4H-SiC", "family": "amorphous insulators on GaN and silicon carbide", "design": {"channel": "4H-SiC", "host": "La", "guest": "B", "share": 0.3, "nitrogen": 0.2}, "what": "one cell of amorphous La₀.₇B₀.₃O₁.₀₉N₀.₂₇", "formula": "La31B13N12O48", "method": "Quenched from the melt with the learned potential PET-MAD, which also gave the vibrations, and relaxed with its cell in r²SCAN (our DFT code). The gap with vibrations is from one snapshot, so its difference from the gap at rest is noisy. A gap is at Γ. It passes over one filled level for every 20 anions, and up to as many empty ones that are spread over fewer than ten atoms. The optical permittivity is from r²SCAN in VASP.", "check_against_measurements": {"summary": "Barriers for holes were compared with 18 photoemission values from three groups, mostly of simple oxides on GaN. A change of insulator within one group's values was 0.63 eV off, against 1.03 eV for predicting no change, but among the metal oxides alone it was hardly better than predicting no change. Barriers for electrons failed the same check (1.6 eV off, no better than no change), and oxynitrides, the interface's own dipole and the other properties are unchecked.", "properties": {"barrier for holes": {"bar": "missed, with an error in a change of 0.63 eV, where 0.5 was allowed and predicting no change gives 1.03", "least_change_taken_as_resolved": "0.65 eV"}}, "failed": {"barrier for electrons": "an error in a change of 1.63 eV, against a bar of 0.50 and 1.60 for predicting no change"}}, "known_limit": "Against 12 measured cases on GaN and SiC, ten of this method's conduction edges were within about 0.8 eV, as often high as low. MgO's was about 3 eV too low, and that of an oxide of Al and Ti 1.5 eV too high. So a change in the barrier for electrons between insulators was no better than predicting none.", "caveats": ["By our own rule, a cell is partly crystallised if its cations' strongest Bragg peak is over half a perfect crystal's. Glassy ones have 0.15 to 0.4 of it, and some lie between.", "The hybrid's gaps of these glasses can miss those of real films by about 2 eV either way. Silica's is 9.9 eV against a measured 8.9 (Afanas'ev and Stesmans, 2000), and MgO's barriers on GaN are 2.3 eV for holes and 0.1 for electrons, against a measured 1.2 and 2.8 (Supardan and colleagues, 2019)."], "quench_ps": 14.7, "partly_crystallised": false, "density_g_cm3": 5.511, "optical_permittivity_zz": 4.207, "gap_ev": {"r2scan": 3.237, "hse06": 4.096, "dielectric_dependent_pbe0": 4.741, "dielectric_dependent_pbe0_with_vibrations": 4.737}, "cations": {"B": {"anions_around": 2.769, "median_bond_angstrom": 1.396}, "La": {"anions_around": 6.968, "median_bond_angstrom": 2.53}}, "largest_force_left_ev_angstrom": 0.042, "structure_from_learned_potential": {"lattice_angstrom": [[11.797, 0.0, 0.0], [0.0, 11.797, 0.0], [0.0, 0.0, 11.797]], "sites_fractional": [["O", 0.0554, 0.4605, 0.1412], ["O", 0.043, 0.7488, 0.7541], ["La", 0.3049, 0.0158, 0.8103], ["O", 0.159, 0.6922, 0.9705], ["B", 0.7164, 0.3166, 0.2568], ["La", 0.5329, 0.3802, 0.0285], ["O", 0.8657, 0.0821, 0.9059], ["O", 0.835, 0.8241, 0.6149], ["La", 0.3107, 0.6792, 0.8463], ["O", 0.9295, 0.4071, 0.4996], ["O", 0.7826, 0.6463, 0.4943], ["La", 0.6898, 0.724, 0.7171], ["La", 0.7408, 0.4702, 0.4569], ["La", 0.5166, 0.6586, 0.2747], ["O", 0.282, 0.631, 0.2332], ["La", 0.5728, 0.9332, 0.9137], ["B", 0.5619, 0.6293, 0.9754], ["N", 0.1171, 0.8829, 0.4558], ["La", 0.4681, 0.5295, 0.5611], ["O", 0.0866, 0.2269, 0.4451], ["La", 0.8468, 0.1903, 0.4845], ["La", 0.4041, 0.8381, 0.5976], ["B", 0.5346, 0.1886, 0.8649], ["B", 0.3917, 0.8988, 0.3144], ["O", 0.6353, 0.9207, 0.0954], ["La", 0.0547, 0.4202, 0.3494], ["O", 0.7683, 0.0384, 0.3265], ["O", 0.4795, 0.5718, 0.9177], ["La", 0.2205, 0.032, 0.1308], ["O", 0.4258, 0.3389, 0.5596], ["O", 0.7327, 0.4024, 0.9743], ["La", 0.0825, 0.6738, 0.1618], ["O", 0.3793, 0.1795, 0.13], ["B", 0.1466, 0.18, 0.3533], ["O", 0.9006, 0.5378, 0.7178], ["O", 0.9556, 0.0099, 0.5002], ["La", 0.7274, 0.8569, 0.4402], ["B", 0.9968, 0.9135, 0.4481], ["O", 0.4969, 0.886, 0.2963], ["O", 0.8698, 0.9434, 0.0535], ["O", 0.3009, 0.6262, 0.6375], ["B", 0.3053, 0.5203, 0.2628], ["B", 0.4087, 0.0756, 0.4747], ["N", 0.1911, 0.5019, 0.766], ["La", 0.3345, 0.3384, 0.767], ["O", 0.0787, 0.8825, 0.1435], ["N", 0.2061, 0.1889, 0.7495], ["B", 0.205, 0.5567, 0.6598], ["N", 0.3559, 0.0394, 0.5685], ["O", 0.929, 0.6896, 0.0271], ["N", 0.2294, 0.8459, 0.724], ["N", 0.4779, 0.1227, 0.3984], ["La", 0.9378, 0.0128, 0.2338], ["La", 0.1357, 0.0769, 0.5842], ["O", 0.5468, 0.4933, 0.3871], ["O", 0.6907, 0.7368, 0.2788], ["N", 0.1421, 0.0596, 0.3317], ["La", 0.6127, 0.0763, 0.2156], ["La", 0.0261, 0.861, 0.9471], ["La", 0.8843, 0.3312, 0.0698], ["O", 0.1569, 0.0087, 0.9453], ["O", 0.4526, 0.8238, 0.791], ["O", 0.6303, 0.7114, 0.9275], ["La", 0.2139, 0.3384, 0.0929], ["B", 0.1106, 0.8454, 0.7308], ["N", 0.6095, 0.2921, 0.2285], ["O", 0.3682, 0.4499, 0.1931], ["O", 0.7192, 0.0701, 0.5746], ["O", 0.9572, 0.1886, 0.6641], ["O", 0.9804, 0.3639, 0.884], ["La", 0.0146, 0.5695, 0.8797], ["O", 0.3868, 0.0223, 0.0049], ["B", 0.8431, 0.0529, 0.0154], ["B", 0.1785, 0.9485, 0.3725], ["O", 0.7335, 0.8884, 0.822], ["La", 0.0261, 0.3788, 0.6658], ["N", 0.5535, 0.2952, 0.81], ["La", 0.745, 0.759, 0.0932], ["O", 0.9272, 0.8535, 0.3769], ["O", 0.4146, 0.6924, 0.4452], ["O", 0.0508, 0.6165, 0.3525], ["La", 0.7242, 0.4003, 0.7739], ["O", 0.714, 0.3104, 0.582], ["O", 0.0494, 0.9512, 0.7376], ["La", 0.425, 0.3153, 0.348], ["O", 0.6309, 0.5332, 0.6657], ["O", 0.2038, 0.2568, 0.2859], ["O", 0.5832, 0.6046, 0.0891], ["N", 0.5348, 0.1705, 0.9882], ["La", 0.8447, 0.9956, 0.7078], ["O", 0.2707, 0.4806, 0.3674], ["N", 0.281, 0.8976, 0.3237], ["B", 0.433, 0.1275, 0.0389], ["O", 0.5036, 0.0942, 0.7942], ["O", 0.3412, 0.3542, 0.9549], ["La", 0.9533, 0.6744, 0.5636], ["O", 0.1292, 0.545, 0.5693], ["O", 0.8163, 0.1306, 0.0984], ["N", 0.8251, 0.3402, 0.2846], ["La", 0.5602, 0.1839, 0.6127], ["O", 0.5916, 0.8071, 0.5766], ["La", 0.0484, 0.1695, 0.8718], ["La", 0.2201, 0.6864, 0.4309], ["O", 0.0762, 0.1936, 0.076]]}, "structure_after_r2scan": {"lattice_angstrom": [[11.967, 0.143, 0.022], [0.143, 11.65, -0.11], [0.022, -0.11, 11.636]], "sites_fractional": [["O", 0.0521, 0.4677, 0.1295], ["O", 0.0715, 0.7421, 0.7635], ["La", 0.3006, 0.0243, 0.7975], ["O", 0.1512, 0.7021, 0.9905], ["B", 0.744, 0.2873, 0.2501], ["La", 0.5612, 0.3749, 0.0275], ["O", 0.8922, 0.0346, 0.8926], ["O", 0.8471, 0.8086, 0.6061], ["La", 0.2931, 0.6956, 0.8519], ["O", 0.9333, 0.4141, 0.5089], ["O", 0.7655, 0.6166, 0.5178], ["La", 0.7106, 0.712, 0.7366], ["La", 0.7375, 0.4766, 0.3996], ["La", 0.4934, 0.6605, 0.275], ["O", 0.2626, 0.6463, 0.2571], ["La", 0.5614, 0.9338, 0.9205], ["B", 0.5471, 0.6452, 0.9834], ["N", 0.1133, 0.8618, 0.3937], ["La", 0.501, 0.5453, 0.5801], ["O", 0.1108, 0.2376, 0.4547], ["La", 0.8461, 0.2005, 0.4863], ["La", 0.4247, 0.8534, 0.5931], ["B", 0.5428, 0.1883, 0.8651], ["B", 0.3924, 0.9053, 0.3205], ["O", 0.5958, 0.9012, 0.1137], ["La", 0.0542, 0.4182, 0.3473], ["O", 0.7485, 0.0157, 0.316], ["O", 0.4499, 0.6141, 0.9347], ["La", 0.2147, 0.0582, 0.1213], ["O", 0.4366, 0.3555, 0.5643], ["O", 0.7478, 0.4147, 0.9801], ["La", 0.0697, 0.7128, 0.1976], ["O", 0.3959, 0.1893, 0.1374], ["B", 0.1559, 0.1865, 0.353], ["O", 0.8777, 0.5734, 0.7574], ["O", 0.9542, 0.9858, 0.4669], ["La", 0.7302, 0.8288, 0.4407], ["B", 0.9941, 0.8891, 0.4062], ["O", 0.4951, 0.8841, 0.3456], ["O", 0.8337, 0.9388, 0.0581], ["O", 0.3175, 0.574, 0.6722], ["B", 0.2908, 0.534, 0.2755], ["B", 0.406, 0.0915, 0.4718], ["N", 0.1789, 0.4842, 0.7948], ["La", 0.3462, 0.3429, 0.7666], ["O", 0.062, 0.915, 0.1379], ["N", 0.1987, 0.2031, 0.7387], ["B", 0.209, 0.533, 0.689], ["N", 0.3485, 0.0474, 0.5575], ["O", 0.9217, 0.7002, 0.0465], ["N", 0.2222, 0.8382, 0.6514], ["N", 0.4789, 0.1403, 0.4019], ["La", 0.9187, 0.0283, 0.2344], ["La", 0.1335, 0.0483, 0.5616], ["O", 0.5411, 0.4997, 0.3838], ["O", 0.685, 0.6941, 0.2944], ["N", 0.1405, 0.0662, 0.334], ["La", 0.5889, 0.0702, 0.2273], ["La", 0.0174, 0.8609, 0.9478], ["La", 0.9038, 0.3396, 0.0654], ["O", 0.1578, 0.001, 0.934], ["O", 0.4184, 0.8503, 0.803], ["O", 0.6219, 0.7205, 0.9346], ["La", 0.2301, 0.3639, 0.0841], ["B", 0.1171, 0.8378, 0.7095], ["N", 0.6354, 0.291, 0.2289], ["O", 0.3669, 0.4754, 0.2039], ["O", 0.7223, 0.0809, 0.5741], ["O", 0.9526, 0.1747, 0.6543], ["O", 0.9617, 0.3564, 0.8623], ["La", 0.0156, 0.5651, 0.9032], ["O", 0.3765, 0.0452, 0.9932], ["B", 0.8508, 0.0399, 0.0027], ["B", 0.1792, 0.948, 0.3404], ["O", 0.7102, 0.9045, 0.8039], ["La", 0.058, 0.3488, 0.6605], ["N", 0.5867, 0.2889, 0.8168], ["La", 0.736, 0.7538, 0.1072], ["O", 0.9199, 0.831, 0.3357], ["O", 0.4024, 0.6928, 0.4642], ["O", 0.0376, 0.6101, 0.3776], ["La", 0.7532, 0.4004, 0.7757], ["O", 0.7042, 0.3297, 0.5451], ["O", 0.0542, 0.9429, 0.7256], ["La", 0.4227, 0.3335, 0.3568], ["O", 0.6233, 0.5363, 0.7278], ["O", 0.2015, 0.2587, 0.2734], ["O", 0.5784, 0.6038, 0.0908], ["N", 0.5452, 0.1619, 0.9893], ["La", 0.8465, 0.9858, 0.694], ["O", 0.2545, 0.4798, 0.3722], ["N", 0.2887, 0.9166, 0.2885], ["B", 0.4373, 0.1369, 0.0377], ["O", 0.4821, 0.1135, 0.7896], ["O", 0.3682, 0.3541, 0.9552], ["La", 0.9454, 0.6333, 0.5766], ["O", 0.1365, 0.5337, 0.5949], ["O", 0.8532, 0.14, 0.0656], ["N", 0.853, 0.3007, 0.2809], ["La", 0.5674, 0.1967, 0.6105], ["O", 0.5975, 0.774, 0.585], ["La", 0.0457, 0.1622, 0.8647], ["La", 0.214, 0.6819, 0.472], ["O", 0.1026, 0.2195, 0.0495]]}, "run_times": ["r²SCAN and HSE06 on the channel's crystal in our DFT code (8 atoms): 8 s on 16 vCPUs (Intel Xeon).", "melt, quench and vibrations of the glass with PET-MAD, 6 runs (104 atoms): 1,012 to 1,452 s each on 4 vCPUs (Intel Xeon).", "r²SCAN relaxation of the glass in our DFT code, 6 runs (104 atoms): 184 to 1,135 s each on 16 vCPUs (AMD EPYC, Intel Xeon).", "levels of the glass in our DFT code, once with HSE06 and twice with dielectric-dependent PBE0, 6 runs (104 atoms): 271 to 829 s each on 16 vCPUs (AMD EPYC, Intel Xeon).", "melt and quench of the insulator on the channel with PET-MAD, 10 runs (274 atoms): 1,111 to 4,411 s each on 16 vCPUs (AMD EPYC).", "r²SCAN relaxation of the stack in our DFT code, 10 runs (370 atoms): 212 to 639 s each on 16 vCPUs (AMD EPYC, Intel Xeon)."]}